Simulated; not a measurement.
{"formula": "Tb3Fe5O12", "space_group": "Ia-3d", "property": "the elastic constants, and the bulk, shear and Young's moduli", "method": {"name": "small strains, starting from the crystal as relaxed in r²SCAN", "program": "our DFT code", "run_in": "r²SCAN", "as_run": ["Our DFT code strained the relaxed crystal, in r²SCAN."], "in_general": "The cell is strained slightly along each independent direction, its atoms are relaxed, and the elastic constants are read from the stresses, in the ground state's own method and magnetic order. The moduli are Hill's means for a dense polycrystal at 0 K. They say how a perfect crystal gives at first, and nothing of when it yields or breaks. Our DFT code, VASP or ABINIT gives the forces and stresses, and our own scripts fit the constants to them. Outside our DFT code they also relax the atoms, and they correct VASP's stress for its cutoff.", "caveats": ["Our PAW files hold the 4f electrons of Tb in the core, as those of a trivalent ion, so its 4f moments and levels are left out unless a method treats that shell by name."]}, "notes": ["Our DFT code strained the relaxed crystal, in r²SCAN."], "structure": {"cell": {"a": 12.375}, "sites": [["Tb", "24c", 0.125, 0, 0.25], ["Fe", "16a", 0, 0, 0], ["Fe", "24d", 0.375, 0, 0.25], ["O", "96h", 0.0276, 0.0563, 0.6502]], "relaxed_in": "r²SCAN", "starting_structure": "a measured one from the Crystallography Open Database"}, "values": {"bulk_modulus_in_GPa": 168, "shear_modulus_in_GPa": 76, "Young's_modulus_in_GPa": 199}, "notes_on_the_results": {"notes": ["Elastic constants in GPa (atoms relaxed under strains of about 1%): C₁₁ = 272, C₁₂ = 116, C₄₄ = 75.0.", "A polycrystal, by Hill's mean: bulk modulus 168 GPa, shear modulus 76.2 GPa, Young's modulus 199 GPa, Poisson's ratio 0.30."]}, "run_times": {"this_calculation": ["Our DFT code, r²SCAN relaxation in a fixed cell for the elastic constants, 3 runs (80 atoms, 3×3×3 k-mesh, spin-polarised): from 86 s to 1.7 min (both of those: 4 steps) on 16 vCPUs (AMD EPYC), summing to 4.7 min."]}}